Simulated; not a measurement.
{"series": "The resistivity of foreign atoms on the Al site 2d of Al2Ti", "what_changes": "the foreign element", "about": "These values are gathered from the members' own records, and the series may have further members that aren't given here. A pair of members is compared in the methods that have both. The methods disagree on it if two put it in opposite orders, each by more than any stated margin, and it's otherwise too close to tell if one is within that margin. Signs are counted likewise. A percentage is null where the mean size is within the margin. Agreement between methods doesn't show that they're right.", "quantities": [{"quantity": "the added resistivity in the dilute limit, in µΩ·cm per at.%, as a mean over directions", "methods_and_checks": ["The cold residual resistivity of a lone relaxed defect, by plane-wave PAW DFT, with no spin–orbit coupling. This method passed its lab check on elemental metals. The main method differed from the measured residual resistivities of 67 solutes and vacancies, in 12 elemental metals, by 30% on average, where our limit for passing is 35%. The 6 vacancies were off by a factor of 1.6 on average (5 too high), and the 12 solutes in cobalt by a factor of 1.6 on average (11 too low). The worst was a magnetic solute, too low by a factor of 4.9 in r²SCAN, but within a quarter in three other functionals. The main method differed from 6 less certain values, among them Ru's only two, by a factor of 2.3 on average. We found no measurement for Rh, Ir or a compound."], "members": [{"member": "C in a hole 2.0 Å from a vacancy on the Al site 2d", "note": "In r²SCAN it lies 0.2 eV above two separate defects, C between the sites and a vacancy on the Al site 2d, so it's probably only metastable against parting into those.", "r²SCAN": 15.6, "PBEsol": 16.4, "RPBE": 16.4, "LAK": 15.8}, {"member": "N in a hole 2.1 Å from a vacancy on the Al site 2d", "r²SCAN": 18.4, "PBEsol": 18.6, "RPBE": 18.8, "LAK": 18.8}, {"member": "O bound to a vacancy on the Al site 2d", "r²SCAN": 37.1, "PBEsol": 37.4, "RPBE": 38.3, "LAK": 37.4}, {"member": "Cl bound to a vacancy on the Al site 2d", "r²SCAN": 35.6, "PBEsol": 35.7, "RPBE": 35.7, "LAK": 35.8}], "agreement": {"margin": 0.1, "all methods": {"on_each_member's_sign": {"agree": 4, "disagree": 0}, "on_each_pair's_order": {"agree": 6, "disagree": 0}}, "PBEsol against r²SCAN": {"on_each_member's_sign": {"agree": 4, "disagree": 0}, "on_each_pair's_order": {"agree": 6, "disagree": 0}, "mean_difference": 0.35, "mean_absolute_difference_as_percent_of_the_mean_size": 1.3, "mean_absolute_difference_in_changes_between_members_as_percent_of_their_mean_size": 2.7}, "RPBE against r²SCAN": {"on_each_member's_sign": {"agree": 4, "disagree": 0}, "on_each_pair's_order": {"agree": 6, "disagree": 0}, "mean_difference": 0.625, "mean_absolute_difference_as_percent_of_the_mean_size": 2.3, "mean_absolute_difference_in_changes_between_members_as_percent_of_their_mean_size": 4.5}, "LAK against r²SCAN": {"on_each_member's_sign": {"agree": 4, "disagree": 0}, "on_each_pair's_order": {"agree": 6, "disagree": 0}, "mean_difference": 0.275, "mean_absolute_difference_as_percent_of_the_mean_size": 1.0, "mean_absolute_difference_in_changes_between_members_as_percent_of_their_mean_size": 0.9}}}]}